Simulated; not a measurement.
{"formula": "CrVO4", "space_group": "Imma", "property": "effective masses", "method": {"name": "r²SCAN+U without spin–orbit coupling or phonons, as the bare bands' conductivity masses, averaged over each edge's carriers at 300 K", "program": "The DFT code and BoltzTraP2 26.3.1", "known_error": "We have no test on magnets, whose masses depend strongly on the functional and the U."}, "notes": ["A carrier's mass is the harmonic mean over directions.", "The distance to the next band is the least at one k-point, among the states within 0.1 eV of the edge.", "The moments are held in their order, which a real crystal may have lost at 300 K. Another order, even of nearly the same energy, can halve or double a heavy mass.", "These masses can depend strongly on the U, and with the same U two codes differed by a quarter in one of our tests. Real carriers in such a crystal may hop as small polarons, which are left out.", "The remaining notes are on the crystal's structure and ground state.", "In our tests on oxides, the gap in r²SCAN with a U missed measured ones by 0.5 eV on average, and was about as often too wide as too narrow.", "r²SCAN+U can choose the wrong magnetic order, or give one to a crystal that really has none."], "caution": "Some of these results are doubtful; see the notes after them.", "structure": {"cell": {"a": 6.103, "b": 5.983, "c": 6.648}, "sites": [["Cr", "4a", 0, 0, 0], ["V", "4e", 0, 0.25, 0.4523], ["O", "8h", 0, 0.0253, 0.299], ["O", "8i", 0.2088, 0.25, 0.9813]], "relaxed_in": "r²SCAN+U (U = 1 eV on Cr and 1 eV on V)", "starting_structure": "a calculated one from the Materials Project"}, "values": {"electron_mass_mₑ": 1.8, "electron_masses_by_direction_mₑ": {"along b": 1.2, "along c": 1.3, "along a": 25}, "electron_density_of_states_mass_mₑ": 3.1, "effective_density_of_conduction_states_at_300_K_per_cm3": 1.4e+20, "distance_to_the_next_conduction_band_of_its_spin_eV": 0.0, "hole_mass_mₑ": 1.7, "hole_masses_by_direction_mₑ": {"along a": 1.6, "along c": 1.6, "along b": 1.8}, "hole_density_of_states_mass_mₑ": 1.9, "effective_density_of_valence_states_at_300_K_per_cm3": 6.6e+19, "distance_to_the_next_valence_band_of_its_spin_eV": 0.02}, "ground_state": {"method": "r²SCAN+U", "program": "dft", "energy_above_hull_meV_per_atom": 41, "magnetic_order": "antiferromagnetic"}, "notes_on_the_results": {"notes": ["The gap of these bands, 1.06 eV, is well under HSE06's, 2.15, but HSE06 can overstate the gaps of such compounds, so either may be the nearer.", "The magnetic cell is twice as large as the crystal's primitive cell. That folds the bands, so the next band can be the same one, brought from another wavevector.", "The remaining notes are on the crystal's structure and ground state.", "The crystal's relaxation moved far from the starting structure.", "The crystal lies 41 meV per atom above another structure of this formula, a measured one (COD 1537316) in space group Cmcm."]}, "run_times": {"this_property": ["r²SCAN+U single point with band energies, 5 runs (24 atoms, 144 k-points, spin-polarised): from 28 s (bands at 45 k-points) to 1.8 min (bands at 320 k-points) on 16 vCPUs (Intel Xeon), summing to 5.5 min.", "BoltzTraP2, band interpolation and Boltzmann transport (24 atoms, 12 bands, 477 irreducible k-points): 7 s on 4 vCPUs (Intel Xeon).", "Together these used 89 vCPU-minutes."]}}